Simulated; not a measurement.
{"formula": "TiSb(PO4)3", "space_group": "R3c", "property": "refractive index and optical absorption", "method": {"name": "r²SCAN by independent particles, moved to HSE06's gap, without excitons, local fields, phonons or spin–orbit coupling", "program": "dft", "known_error": "In our tests on 54 crystals with direct gaps over 1.2 eV, it missed the refractive index measured below the gap by 3% on average, while Abbe numbers were about a quarter too high, and absorption near the edge was often only half the measured."}, "notes": ["If p, d or f levels of Sb form a band edge, spin–orbit coupling mixes them, which can brighten a weak or forbidden transition, though not one that parity forbids.", "The onsets share the error of HSE06's gap. In our tests on 35 oxides of early transition metals to which it gave over 4 eV, HSE06's gap was always wider than the measured one, mostly an edge of absorption, by 1.0 eV on average.", "The remaining notes are on the crystal's structure and ground state.", "In a wide-gap oxide of Ti, V, Nb, Ta, Mo or W, the gap in r²SCAN is typically 0 to 15% below the measured edge of absorption, by our tests."], "structure": {"cell": {"a": 8.542, "c": 21.921}, "sites": [["Ti", "6a", 0, 0, 0.0019], ["Sb", "6a", 0, 0, 0.2169], ["P", "18b", 0.0498, 0.3804, 0.277], ["O", "18b", 0.0246, 0.1951, 0.555], ["O", "18b", 0.0323, 0.1926, 0.2715], ["O", "18b", 0.1679, 0.4568, 0.3351], ["O", "18b", 0.1623, 0.4682, 0.6204]], "relaxed_in": "r²SCAN", "starting_structure": "a calculated one from the Materials Project"}, "values": {"refractive_index_at_long_wavelengths": 1.71, "electronic_permittivity": 2.92, "refractive_index_at_589_nm": 1.74, "refractive_index_at_589_nm_by_polarisation": {"across c": 1.75, "along c": 1.73}, "birefringence_at_long_wavelengths": 0.012, "birefringence_at_589_nm": 0.014, "abbe_number": 29, "onset_of_direct_absorption_at_1_per_μm_eV": 4.73, "onset_above_band_gap_eV": 0.21, "onset_of_direct_absorption_at_10_per_μm_eV": 4.97, "direct_absorption_at_589_nm_per_μm": 0, "efficiency_of_an_ideal_solar_cell_0.5_μm_thick_by_direct_absorption_percent": 0.0}, "ground_state": {"method": "r²SCAN", "program": "dft", "energy_above_hull_meV_per_atom": 0, "magnetic_order": "none"}, "notes_on_the_results": {"notes": ["Every transition is moved up by 1.16 eV, which makes the least direct gap 4.52 eV, as in HSE06. That is also its band gap.", "The transition across r²SCAN's least direct gap, at Γ, is forbidden or nearly so: its Kane energy 2|p|²/m is under 0.01 eV. The first transition at that point whose mean Kane energy is 1 eV or more lies 0.66 eV higher.", "The polarisations' onsets lie close together: their spread, from where one reaches 1 per μm to where all do, is 0.03 eV.", "Up to 12 eV, the mean ε₂, smoothed, has peaks of 3.4 at 5.5 eV, 1.4 at 6.8 eV and 0.97 at 9.0 eV."]}, "run_times": {"this_property": ["HSE06 single point with band energies (34 atoms, 16 k-points, bands at 2 k-points): 54 s on 16 vCPUs (AMD EPYC).", "r²SCAN single point with independent-particle optics, 2 runs (34 atoms, 50 k-points): 53 s (1 k-point for the optics, 63 empty bands) and 15 min (110 empty bands) on 4 vCPUs (AMD EPYC).", "Together these used 79 vCPU-minutes."]}}